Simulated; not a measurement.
{"formula": "Co2(TeO3)Cl2", "space_group": "P2_1/m", "property": "lattice thermal conductivity", "of": {"temperature_K": 300}, "method": {"name": "the phonons' Boltzmann equation with three-phonon, four-phonon and isotope scattering but none by spins, and wave-like tunnelling between branches, on forces from r²SCAN+U+rVV10", "program": "The DFT code, phono3py 4.13 and FourPhonon 1.3, with our own scripts for the force constants", "known_error": "In our test of r²SCAN+rVV10 near 300 K on 14 crystals of layers or chains, and none of molecules, it was typically a factor of 1.4 from the measured value, and mostly too high. None of those was a metal or a magnet, or held hydrogen."}, "notes": ["The crystal is taken as perfectly ordered, and any mixing of its elements on one kind of site, as in a solid solution, would usually lower the conductivity, and greatly if their masses differ widely.", "The conductivity is a mean over directions, for the perfect lattice as it is at 0 K, whether or not that survives to this temperature.", "The force constants were fitted to the forces in 46 randomly displaced supercells, with Born charges found by perturbation theory with PBEsol+U, on the crystal as relaxed in that, with a U of 3.32 eV on Co.", "Across weak bonds the value is the least sure: in three layered crystals, other random supercells moved it by 11 to 24%, and the ratio of the best direction to the worst by up to 37%.", "The strongest bonds set the cubic forces' share, which says little of a loosely held atom.", "The carriers' medians are weighted by the heat that each mode carries, and that of the free path needn't be the product of the other two. These medians follow whichever modes still carry the heat, so more scattering can raise them.", "The carriers' speed along a direction is only its part that way, and the figures that name no direction are of the mean.", "Branches are counted from the lowest at each wavevector.", "The phonons' mesh has 441 wavevectors, and a listed mode's share of the heat is that of all its equivalent wavevectors together. The modes nearest Γ also stand for the longer waves that the mesh misses, so their shares, and those of the lowest frequencies, depend on the mesh.", "Tunnelling between branches is in the conductivity, and is left out of the shares of the heat and of the medians.", "An element's sites are numbered in the order in which the structure lists them.", "The heat capacity and the diffusivity too are the vibrations' alone.", "Wavevectors q are in the reciprocal axes of the conventional cell.", "The values leave out spin–orbit coupling.", "The remaining notes are on the crystal's structure and ground state.", "In our tests on oxides, the gap in r²SCAN with a U missed measured ones by 0.5 eV on average, and was about as often too wide as too narrow.", "r²SCAN+U+rVV10 can choose the wrong magnetic order, or give one to a crystal that really has none."], "values": {"conductivity_W_per_m_K": 2.8, "conductivity_by_axis_W_per_m_K": {"a": 3.4, "b": 3.5, "c": 1.4}, "principal_conductivities_W_per_m_K": [1.3, 3.4, 3.5], "isotopically_pure_conductivity_W_per_m_K": 2.8, "conductivity_in_100_nm_grains_W_per_m_K": 2.1, "conductivity_by_axis_within_one_100_nm_grain_W_per_m_K": {"a": 2.5, "b": 2.8, "c": 0.99}, "frequency_below_which_heat_is_carried_in_100_nm_grains_cm-1": {"50%": 54, "90%": 183}, "percent_of_heat_by_the_lowest_three_branches_in_100_nm_grains": 63, "lattice_thermal_diffusivity_mm2_per_s": 1.3, "isochoric_heat_capacity_MJ_per_m3_K": 2.11, "heat_carriers": {"median_free_path_nm": 24, "median_speed_km_per_s": 2.3, "median_lifetime_ps": 8.9, "percent_of_heat_capacity_that_carries_half_the_heat": 0.93}, "heat_carriers_along_the_best_direction": {"median_speed_km_per_s": 1.8, "median_lifetime_ps": 7.3, "percent_of_heat_capacity_that_carries_half_the_heat": 0.85}, "heat_carriers_along_the_worst_direction": {"median_speed_km_per_s": 1.4, "median_lifetime_ps": 12, "percent_of_heat_capacity_that_carries_half_the_heat": 0.19}, "frequency_below_which_heat_is_carried_cm-1": {"50%": 42, "90%": 158}, "percent_of_heat_by_frequency_cm-1": {"0 to 25": 24, "25 to 50": 34, "50 to 75": 16, "75 to 100": 6, "100 to 125": 5, "125 to 150": 4, "150 to 175": 3, "175 to 200": 2, "200 to 225": 2, "over 225": 5}, "percent_of_heat_by_branch": {"1": 29, "2": 29, "3": 15, "4": 4, "5": 2, "6": 1, "7 to 48": 20}, "modes_that_carry_the_most_heat": [{"branch": 2, "at": "q = (0, 0, 1/7)", "equivalent_wavevectors": 2, "frequency_cm-1": 17, "speed_km_per_s": 3.2, "lifetime_ps": 64, "percent_of_heat": 3.0}, {"branch": 1, "at": "q = (0, 1/7, 0)", "equivalent_wavevectors": 2, "frequency_cm-1": 12, "speed_km_per_s": 1.9, "lifetime_ps": 140, "percent_of_heat": 2.8}, {"branch": 2, "at": "q = (0, 1/7, 0)", "equivalent_wavevectors": 2, "frequency_cm-1": 18, "speed_km_per_s": 2.5, "lifetime_ps": 75, "percent_of_heat": 2.7}, {"branch": 3, "at": "q = (0, 1/7, 1/7)", "equivalent_wavevectors": 4, "frequency_cm-1": 39, "speed_km_per_s": 4.5, "lifetime_ps": 14, "percent_of_heat": 2.5}, {"branch": 1, "at": "q = (1/9, 0, 0)", "equivalent_wavevectors": 2, "frequency_cm-1": 19, "speed_km_per_s": 2.5, "lifetime_ps": 68, "percent_of_heat": 2.4}, {"branch": 2, "at": "q = (1/9, 0, −1/7)", "equivalent_wavevectors": 2, "frequency_cm-1": 21, "speed_km_per_s": 2.4, "lifetime_ps": 68, "percent_of_heat": 2.2}, {"branch": 2, "at": "q = (0, 1/7, 1/7)", "equivalent_wavevectors": 4, "frequency_cm-1": 26, "speed_km_per_s": 3.0, "lifetime_ps": 25, "percent_of_heat": 1.9}, {"branch": 1, "at": "q = (1/9, 1/7, 0)", "equivalent_wavevectors": 4, "frequency_cm-1": 24, "speed_km_per_s": 2.5, "lifetime_ps": 28, "percent_of_heat": 1.6}], "heat_capacity_weighted_anharmonic_linewidth_percent_of_frequency": 2.9, "cubic_forces_at_classical_thermal_displacements_percent_of_harmonic": 17, "four_phonon_percent_of_heat_carrying_phonons_scattering": 11, "tunnelling_percent_of_conductivity": 9}, "structure": {"cell": {"a": 5.077, "b": 6.697, "c": 8.075, "beta": 106.44}, "sites": [["Co", "2a", 0, 0, 0], ["Co", "2e", 0.2557, 0.25, 0.7932], ["Te", "2e", 0.6023, 0.25, 0.2555], ["Cl", "2e", 0.1594, 0.25, 0.4924], ["Cl", "2e", 0.7441, 0.25, 0.7868], ["O", "2e", 0.2575, 0.25, 0.0705], ["O", "4f", 0.2442, 0.5408, 0.8409]], "relaxed_in": "r²SCAN+U+rVV10 (U = 2.3 eV on Co)", "starting_structure": "a calculated one from the Materials Project"}, "ground_state": {"method": "r²SCAN+U+rVV10", "program": "dft", "energy_above_hull_meV_per_atom": 0, "magnetic_order": "antiferromagnetic"}, "notes_on_the_results": {"notes": ["The direction of the lowest principal value lies 3° from the normal to a and b.", "The forces are those of the antiferromagnetic state that was calculated, at 0 K. Its spins or orbitals then have less symmetry than the crystal, so the fit averages the force constants over their domains, and misses the harmonic forces by 0.4%. Heat that the spins carry is left out, and so is their scattering of phonons. That scattering would lower the lattice's part, above all where the spins are disordered. In our test at 300 K, MnF₂, MnO and MnTe, and NiO and Fe₂O₃ with a U, came out at 0.7 to 1.4 times their measured conductivities, but Cr₂O₃ at 3.4 times.", "The conductivity would be 13% higher without four-phonon scattering, and unchanged in the relaxation-time approximation.", "Our own correction for the longest sound waves, which phono3py's mesh samples poorly, gives 13% of the conductivity.", "The grains' walls are taken to scatter every phonon. The conductivity in grains includes 0.26 W/(m K) of tunnelling, which was calculated again with the walls' scattering added to the modes' widths. The values by axis within one grain include tunnelling.", "Tunnelling isn't calculated again for the mean values without four-phonon scattering and with one isotope of each element, but is held at 0.26 W/(m K).", "By the fitted force constants, the lowest optical mode at Γ is 54 cm⁻¹, moving the atoms mostly along b, with 86% of its kinetic energy on Cl (86% on Cl1); and the lowest mode of the waves that double the cell, at q = (0, 0, 1/2), is 20 cm⁻¹, moving the atoms mostly along b, with 42% of its kinetic energy on Te, 34% on Co (19% on Co1 and 15% on Co2), 14% on O and 11% on Cl (11% on Cl2). Under 40 cm⁻¹ the fit can be off by tens of cm⁻¹, and can hide a weak instability. A mode can be low because its atoms are heavy, so these shares needn't show which atom is held most loosely.", "A separate calculation of its harmonic spectrum, by frozen waves, found no imaginary mode at its own wavevectors."]}, "run_times": {"this_property": ["Drawing of randomly displaced supercells: 3 s on 4 vCPUs (AMD EPYC).", "r²SCAN+U+rVV10 single point, 50 runs (spin-polarised): from 57 s (96 atoms, 2 k-points) to 7.1 min (160 atoms, 6 k-points) on 16 vCPUs, summing to 1.9 h.", "PBEsol+U single point, 2 runs (32 atoms, 24 k-points, spin-polarised): 15 to 18 s each on 16 vCPUs.", "PBEsol+U search for the lowest filling of the orbitals (32 atoms, 8 k-points, spin-polarised, light settings): 1.9 min on 16 vCPUs (AMD EPYC).", "PBEsol+U relaxation, 2 runs (32 atoms, spin-polarised): 33 s (24 k-points, 8 steps) and 40 s (72 k-points, 2 steps) on 16 vCPUs (AMD EPYC).", "PBEsol+U single point with band energies, 4 runs (32 atoms, 72 k-points, spin-polarised): from 34 s (bands at 17 k-points) to 64 s (bands at 98 k-points) on 16 vCPUs (AMD EPYC), summing to 3.4 min.", "PBEsol+U DFPT permittivity and Born charges with their ground state (32 atoms, 36 k-points, 96-point k-mesh for the field's response in a reduced basis, spin-polarised): 11 min on 32 vCPUs (AMD EPYC).", "phono3py and FourPhonon, phonon Boltzmann transport with three-phonon scattering and randomly sampled four-phonon processes, after a fit of force constants to given forces (16 atoms, 441 three-phonon q-points): 4.5 min on 16 vCPUs (AMD EPYC).", "Together these used 39 vCPU-hours."]}}